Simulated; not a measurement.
{"material": "amorphous Ta₂O₅", "defect": "interstitial F", "method": "These results are calculated by density functional theory, in the hybrid HSE06 unless a key names another functional. The film is modelled by 6 periodic cells, with no surface, which were chosen from 8 for a low energy and a wide gap. First the learned potential PET-MAD-S 1.6 quenched them from the melt at about 70 K/ps, with springs to keep hot anions from pairing. r²SCAN then aged each by keeping whichever of over 100 local disturbances lowered it, and r²SCAN+rVV10 relaxed it to zero stress. Plain r²SCAN then relaxed its atoms once more. Each site is a random hollow of a cell. The film only relaxes about the defect, and isn't melted or annealed with it, so an impurity that was there during growth may be bonded otherwise. The search can move the defect by a bond or more, and to another place at each charge. Our plane-wave PAW DFT code relaxed each charge at fixed volume and spin, first in r²SCAN (500 eV) from distorted starts and from the neighbouring charges' structures, and then in HSE06 (450 eV) from the best of those, at Γ. Spin–orbit coupling and zero-point motion are left out. Charged cells have Kumagai and Oba's correction, and vertical levels that of Gake et al., both in our own code, with the film's dielectric constants from perturbation theory in r²SCAN, at Γ in one to three of its cells.", "known_error": "In our tests, mostly on vacancies, H and main-group guests in oxides and nitrides, a site's thermodynamic level in HSE06 moved by 0.05 eV in VASP at the same structures (root mean square), by 0.2 in a cell four times as large, and by 0.2 with 60% more starts, which moved a mean of six sites by 0.1. Most hardly moved, and a few by 1 eV or more. Those starts moved HSE06's vertical levels by 0.4 eV, and formation energies in both HSE06 and r²SCAN by 0.2, apart from two sites in Si₃N₄. Where we compared them, HSE06's gaps of such cells lay from about 1.5 eV under measured ones (SiO₂ and AlN) to about 1 over (Nb₂O₅), so whether a level near an edge is in a real film's gap isn't settled.", "check_against_measurements": "In HSE06, eleven vertical levels in amorphous oxides were 0.9 eV from measured absorption, photoemission and detrapping energies (root mean square), which misses our bar of 0.6, though an absorption also has the attraction that these leave out. The error in a change was 1.2 eV, against 2.1 for predicting none. HSE06's thermodynamic levels in two silicate glasses failed against redox potentials in melts: under 80% of pairs were in order, and changes were worse than predicting none. A melt compensates each charge and these cells don't, and the errors follow the defect's charge, by about 1 eV for each unit.", "definitions": "A level is the Fermi level at which two relaxed charges are equal in energy, whatever barrier lies between them. A vertical level keeps the atoms of its first charge, and has no attraction between electron and hole. Each method's edges are its own highest filled and lowest empty levels of the same cell with nothing added. They can be tail states, and they and the film's own traps can lie on the miscoordinated atoms that a fast quench leaves. U is the level at which a charge gains an electron less that at which it loses one. It is given only at sites where every carrier is on or beside the defect, so its mean needn't be the difference of the mean levels. A carrier counts as spread if under about half of it lies in a sphere of 15 atoms' volume. So small a cell can't hold a shallow, hydrogen-like state. A state with no unpaired electron is spin-restricted. Each method has its own state of each charge, which is the lowest that it found, except that one with a spread carrier has to be 0.7 eV lower to count, and one with a carrier trapped elsewhere 0.5 eV. Charges that weren't tried can be lower, as the film itself can trap further carriers. A bond is any contact within 0.45 Å of the covalent radii's sum that no third atom bridges at over 80°. Formation energies have the Fermi level at the method's own valence edge, and exchange atoms with F₂ molecules. They leave out what the glass itself gained, where undoing the defect shows a gain. An atom's spin or share is that in its Voronoi cell.", "charges_tried": ["0", "−1"], "site": "3 of 6", "place_angstrom": [6.92, 1.09, 0.19], "the_host_cells_atoms_by_number_of_bonds_in_r2scan": {"O": {"2": 53, "3": 22}, "Ta": {"5": 11, "6": 16, "7": 3}}, "structure_before_relaxing_made_from_the_r2scan_host": {"lattice_angstrom": [[11.624, -0.407, 0.183], [-0.397, 11.579, -0.076], [0.184, -0.077, 10.814]], "positions_angstrom": {"O1": [2.91, 5.74, 5.23], "O2": [9.47, 3.87, 9.41], "O3": [9.46, 6.57, 5.04], "O4": [4.05, 11.35, 11.11], "O5": [1.87, 8.79, 4.01], "O6": [4.8, 4.68, 3.79], "O7": [8.58, 9.22, 6.25], "O8": [9.9, 10.97, 2.96], "O9": [0.18, 5.49, 5.6], "O10": [2.19, 9.93, 1.69], "O11": [-0.23, 8.32, 6.18], "O12": [9.39, 3.57, 1.46], "O13": [-0.16, 4.14, 3.32], "O14": [2.23, 11.22, 5.72], "O15": [3.24, 1.93, 1.43], "O16": [4.48, 6.99, 6.96], "O17": [4.44, 8.81, 9.88], "O18": [5.48, 8.97, 5.09], "O19": [1.56, 3.87, 1.14], "O20": [4.92, 6.21, 9.63], "O21": [5.24, 0.93, 8.6], "O22": [9.74, 9.31, 0.92], "O23": [8.48, 1.84, 3.33], "O24": [10.16, 2.31, 7.24], "O25": [7.59, 8.34, 3.46], "O26": [4.18, 1.59, 3.75], "O27": [10.09, -0.37, 7.92], "O28": [4.41, 3.44, 9.27], "O29": [1.49, 6.33, 2.96], "O30": [11.2, 1.51, 1.53], "O31": [-0.09, 6.08, 8.19], "O32": [5.13, 4.33, 6.66], "O33": [-0.27, 8.4, 2.58], "O34": [5.94, 2.55, 2.35], "O35": [7.23, 10.84, 2.43], "O36": [6.73, 3.68, 8.77], "O37": [1.76, 13.21, -1.05], "O38": [2.32, 7.27, 9.05], "O39": [6.88, 7.98, 7.79], "O40": [6.9, 8.16, 10.64], "O41": [7.65, 4.67, 3.51], "O42": [7.25, 4.02, 0.59], "O43": [9.58, 0.05, 10.85], "O44": [4.47, 10.83, 3.06], "O45": [11.07, 4.9, 0.4], "O46": [9.02, 6.4, 2.07], "O47": [0.69, 7.58, 11.17], "O48": [9.08, 4.74, 6.98], "O49": [2.39, 8.75, 6.8], "O50": [6.99, 10.84, 4.9], "O51": [8.37, 1.56, 9.04], "O52": [4.29, 4.05, 0.85], "O53": [3.9, 2.04, 6.41], "O54": [9.53, 7.35, 7.84], "O55": [-0.35, 10.74, 5.89], "O56": [5.95, 5.96, 11.87], "O57": [0.88, 0.93, 7.91], "O58": [3.18, -1.08, 8.9], "O59": [7.08, 11.04, 7.51], "O60": [3.07, 7.34, 1.13], "O61": [5.25, 8.53, 2.11], "O62": [0.72, -0.31, 0.19], "O63": [7.61, 5.75, 9.79], "O64": [0.04, 9.92, 8.49], "O65": [0.96, 2.04, 5.49], "O66": [4.92, 9.73, 7.63], "O67": [6.52, 6.42, 5.03], "O68": [2.02, 0.41, 3.39], "O69": [6.92, -0.78, 10.13], "O70": [1.96, 4.55, 9.61], "O71": [7.03, 2.34, 6.74], "O72": [9.84, 0.5, 5.37], "O73": [8.9, 9.35, 9.11], "O74": [9.72, 6.78, 10.38], "O75": [2.49, 3.43, 3.85], "Ta76": [10.29, 7.63, 1.27], "Ta77": [10.3, 11.22, 1.13], "Ta78": [0.98, 6.12, 9.67], "Ta79": [8.75, 0.09, 3.91], "Ta80": [5.81, 4.73, 10.26], "Ta81": [4.82, 5.68, 5.52], "Ta82": [10.14, 9.24, 7.38], "Ta83": [10.43, 6.03, 6.7], "Ta84": [1.26, 9.54, 5.57], "Ta85": [11.37, 3.35, 1.74], "Ta86": [1.44, 5.05, 4.26], "Ta87": [9.15, 4.9, 10.83], "Ta88": [5.32, 2.56, 7.62], "Ta89": [5.12, -0.74, 9.55], "Ta90": [1.64, 8.18, 2.1], "Ta91": [2.95, 3.08, 10.59], "Ta92": [7.98, 7.63, 9.27], "Ta93": [4.91, 7.6, 0.51], "Ta94": [6.03, 9.7, 3.36], "Ta95": [8.53, -0.27, 9.2], "Ta96": [7.65, 3.27, 2.39], "Ta97": [1.54, -0.26, 9.19], "Ta98": [6.67, 9.5, 6.53], "Ta99": [4.18, 3.25, 2.73], "Ta100": [2.67, 1.37, 5.02], "Ta101": [3.47, 0.06, 2.2], "Ta102": [11.16, 0.83, 6.7], "Ta103": [8.04, 6.6, 3.88], "Ta104": [8.47, 3.08, 7.84], "Ta105": [3.69, 8.22, 8.07], "F106": [6.92, 1.09, 0.19]}}, "gap_in_hse06_ev": 4.79, "gap_in_r2scan_ev": 3.71, "levels": [{"charges": "0/−1", "above_valence_edge_in_hse06_ev": 0.83, "below_conduction_edge_in_hse06_ev": 3.96, "above_valence_edge_in_r2scan_ev": 0.18, "notes_on_hse06": ["Here the spin changes on the atoms beside the F, and hardly on the F itself."]}], "vertical_levels": [{"from_charge": "0", "to_charge": "−1", "above_valence_edge_in_hse06_ev": 2.68, "below_conduction_edge_in_hse06_ev": 2.11}], "states_in_hse06": [{"charge": "0", "unpaired_electrons": 1, "carriers": "on or beside the defect", "lowest_of_the_charges_tried_at_fermi_levels": "below 0.83 eV", "formation_energy_in_hse06_ev": -0.81, "formation_energy_in_r2scan_ev": -1.16, "bonds_of_the_added_F": "Ta at 2.07, Ta at 2.28 Å", "atoms_with_most_spin": [{"atom": "O35", "spin": 0.88, "from_the_added_atom_angstrom": 2.4, "bonds": "Ta at 2.04, Ta at 2.21 Å"}], "other_minima": [{"uncorrected_energy_over_this_in_hse06_ev": -0.17, "unpaired_electrons": 1, "carriers": "some trapped elsewhere in the film"}], "unpaired_electrons_tried_in_either_method": [1], "starts": {"HSE06": 3, "r²SCAN": 20}, "largest_force_ev_per_angstrom": 0.026, "relaxed_positions_of_atoms_that_moved_over_0.15_angstrom": {"O8": [9.81, 11.25, 2.89], "O12": [9.42, 3.7, 1.6], "O23": [8.2, 2.16, 4.07], "O30": [11.24, 1.61, 1.37], "O35": [7.36, 10.58, 2.32], "O43": [9.78, 0.01, 10.61], "O44": [4.67, 10.92, 2.92], "O61": [5.13, 8.43, 2.17], "Ta79": [8.66, 0.33, 3.91], "Ta94": [5.96, 9.56, 3.4], "Ta96": [7.71, 3.15, 2.48], "F106": [8.33, 1.27, 1.86]}}, {"charge": "−1", "unpaired_electrons": 0, "lowest_of_the_charges_tried_at_fermi_levels": "above 0.83 eV", "formation_energy_in_hse06_ev": 0.02, "formation_energy_in_r2scan_ev": -0.98, "correction_included_in_hse06_ev": 0.02, "bonds_of_the_added_F": "Ta at 1.93 Å", "unpaired_electrons_tried_in_either_method": [0], "starts": {"HSE06": 2, "r²SCAN": 15}, "largest_force_ev_per_angstrom": 0.02, "relaxed_positions_of_atoms_that_moved_over_0.15_angstrom": {"O8": [9.83, 11.32, 2.88], "O12": [9.44, 3.79, 1.59], "O23": [8.24, 2.01, 3.82], "O25": [7.49, 8.22, 3.42], "O30": [11.23, 1.65, 1.32], "O41": [7.64, 4.68, 3.34], "O43": [9.87, -0.02, 10.54], "Ta79": [8.66, 0.21, 3.95], "Ta96": [7.67, 3.09, 2.32], "F106": [8.2, 1.54, 1.29]}}]}